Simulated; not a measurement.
{"formula": "YFe2GeC", "space_group": "Cmcm", "property": "plasma frequency and Fermi velocity", "method": {"name": "r²SCAN", "program": "The DFT code and BoltzTraP2 26.3.1", "known_error": "In our tests on 28 metals, its plasma frequencies missed the measured ones by 13% in the median and were mostly too high, most of all in the magnets Fe and FeSn, at 1.7 and 2.6 times the measured."}, "notes": ["BoltzTraP2 interpolated the bands from 880 irreducible k-points. The sums over the Fermi surface are at 300 K, without spin–orbit coupling. The plasma frequency is Drude's, unscreened. All electrons are taken to have one mean free path λ, which isn't calculated. Correlations that make electrons heavier are left out.", "These are the figures of the magnetic order that is given, and can change much with that order.", "The remaining notes are on the crystal's structure and ground state.", "r²SCAN puts the magnetic metals Cr, Fe and Co too low in energy beside many of their compounds, so one that has been made can seem unstable, most of all where that element is among its competing phases.", "r²SCAN can give a metal moments that are too large, or that the real one lacks, and can choose the wrong order."], "values": {"plasma_frequency_eV": 2.01, "rms_fermi_velocity_1e5_m_per_s": 2.96, "resistivity_times_mean_free_path_1e-16_ohm_m2": 38.6, "lowest_plasma_frequency_eV": 1.7, "highest_plasma_frequency_eV": 2.33, "resistivity_times_mean_free_path_along_best_axis_1e-16_ohm_m2": 29.7, "resistivity_times_mean_free_path_along_worst_axis_1e-16_ohm_m2": 50.9}, "structure": {"cell": {"a": 3.629, "b": 10.86, "c": 7.202}, "sites": [["Y", "4c", 0, 0.4609, 0.25], ["Fe", "8f", 0, 0.1637, 0.0523], ["Ge", "4c", 0, 0.7349, 0.25], ["C", "4a", 0, 0, 0]], "relaxed_in": "r²SCAN", "starting_structure": "a calculated one from the Alexandria database"}, "ground_state": {"method": "r²SCAN", "program": "dft", "energy_above_hull_meV_per_atom": 33, "magnetic_order": "antiferromagnetic"}, "notes_on_the_results": {"notes": ["The plasma frequency is 2.33 eV along c, 1.94 along a and 1.70 along b, with a root mean square of 2.01. On their own k-mesh, these sums have 0.25 states per eV and atom at the Fermi level.", "The resistivity times λ is 29.7 × 10⁻¹⁶ Ω m² along c, 40.9 along a and 50.9 along b, with a harmonic mean of 38.6."]}, "run_times": {"this_property": ["r²SCAN single point with band energies, 9 runs (20 atoms, 300 k-points, spin-polarised): from 37 s (bands at 60 k-points) to 2.1 min (bands at 320 k-points) on 16 vCPUs (AMD EPYC), summing to 11 min.", "BoltzTraP2, band interpolation and Boltzmann transport, 4 runs (20 atoms, 14 bands): from 4 s (60 irreducible k-points) to 9 s (880 irreducible k-points) on 4 vCPUs (AMD EPYC), summing to 22 s.", "Together these used 2.9 vCPU-hours."]}}